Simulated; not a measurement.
{"formula": "Sr5(PO4)3F", "space_group": "P6_3/m", "property": "barrier to an ion's migration", "of": {"ion": "Sr", "charge": 2, "mechanism": "interstitial", "path": "the easiest"}, "method": {"name": "HSE06 in a supercell, on paths from nudged elastic bands in the learned potential PET-MAD", "program": "The DFT code, with UPET 0.3.1 and ASE 3.30 for the paths", "known_error": "In our tests on 21 barriers of charged defects in insulators, nearly all of them vacancies, HSE06 missed the measured one by 0.16 eV on average and was too low in 17, where r²SCAN missed by 0.13 eV."}, "notes": ["The barrier is the least energy, above the lowest form of one isolated interstitial, at which the hops that were found join into an endless path. The energy to make the interstitial, its binding to other defects, and zero-point motion are left out.", "The potential's own figures, the hops' lengths and the size corrections come from structures that the learned potential PET-MAD relaxed and DFT didn't. The potential was trained on r²SCAN, and has no notion of charge.", "Each energy has its own size correction, for the strain between the defect and its periodic copies, which the potential finds in a cell of 252 atoms.", "HSE06 samples the supercell's whole zone with one special k-point.", "The search follows a limited number of forms and hops, and can miss a lower path.", "Fixed settings of the search for hops, unless a run says otherwise: BFGS relaxes the defect's forms to 0.015 eV/Å or for 150 steps, whichever comes first. Each hop is first relaxed halfway along, in up to 5 of the roomiest ways past the atoms in between. Only hops that may bear on a barrier, and a few more, get a band, by one of those ways. Another way gets one only if its middle lies below that band's top, so a lower way can be missed. A band starts with 5 to 9 images between its ends, and has springs of 1 eV/Å² and the improved tangent. FIRE moves it to 0.3 eV/Å or for 25 steps, and then, with its top image climbing and looser limits for the others, to 0.04 eV/Å or for 80 steps. A band that passes a resting place is split there. A top image that hasn't settled is then moved on its own, by BFGS. A hop is given up if its ends relax to other places, if over 0.12 eV/Å is left on its top image, or if an atom jumps over 2.2 Å between images. In a larger cell BFGS relaxes each form and saddle to 0.01 eV/Å or for 110 steps, with a saddle kept from moving along its unstable mode, or along its band if none is found. It counts as lost there if its fastest atom's distance to one of its 4 nearest neighbours changes by over 0.3 Å. Any band still running 120 minutes into the search is stopped, and so is any relaxation at 180 minutes.", "Fixed settings of the denser bands in PET-MAD: up to 12 hops that still have no saddle, and may decide the easiest path or the barrier that was asked for, get such bands from two starts, and keep the lower. Those have 7 to 35 images between their ends, whatever number the run has set, and springs of 5 eV/Å². FIRE moves them whole for up to 250 steps, and only then do their top images climb, by BFGS. They are given up 220 minutes into the search, and in this potential the search's other two limits on time are 180 minutes longer than usual.", "Fixed settings of DFT's correction of a hop: it takes up to 10 quasi-Newton steps, which start from the potential's force constants and move no atom over 0.2 Å. They end once the next is predicted to change the energy by under 0.02 eV, or 0.06 after the last that is allowed, and that change is added. A saddle whose first forces reach 0.15 eV/Å (rms) is also tested by a step off it, if any step is left. HSE06 takes its own such steps after the semilocal functional's, from that one's geometry and force constants wherever it has settled the cell.", "The remaining notes are on the crystal's structure and ground state.", "The gap in r²SCAN is typically 20 to 30% too narrow, by our tests."], "structure": {"cell": {"a": 9.725, "c": 7.299}, "sites": [["Sr", "4f", "1/3", "2/3", -0.0003], ["Sr", "6h", 0.0143, 0.2545, 0.25], ["P", "6h", 0.4001, 0.3679, 0.25], ["O", "6h", 0.1494, 0.6688, 0.25], ["O", "6h", 0.5362, 0.1197, 0.25], ["O", "12i", 0.0845, 0.3448, 0.5789], ["F", "2a", 0, 0, 0.25]], "relaxed_in": "r²SCAN", "starting_structure": "a measured one from the Crystallography Open Database"}, "values": {"barrier_eV": 1.35, "path_crosses_the_crystal": "along c", "hops_calculated_in_DFT": [{"between": "two like interstitial sites", "atoms_move_by_Å": [3.02, 3.02], "saddle_above_the_lowest_form_eV": 1.35}], "neighbours_of_the_ion_that_moves_farthest": {"at_the_limiting_saddle": "3 O at 2.23 to 2.59 Å and 2 F at 2.33 to 2.42 Å", "nearest_other_atom_there": "Sr at 2.93 Å", "nearest_O_there_had_they_not_moved": "1.72 to 3.02 Å", "nearest_O_when_it_is_on_its_lattice_site": "6 at 2.50 to 2.75 Å"}, "size_correction_in_the_barrier_eV": 0.19, "by_the_learned_potential_alone": {"barrier_eV": 1.4, "energies_along_the_limiting_hop_without_size_correction_eV": [0.0, 0.27, 0.65, 0.98, 1.21, 1.02, 0.6, 0.3, 0.01], "limiting_hop_bows_by_Å": 0.6}}, "ground_state": {"method": "r²SCAN", "program": "dft", "energy_above_hull_meV_per_atom": 0, "magnetic_order": "none"}, "notes_on_the_results": {"notes": ["The supercell has 84 atoms and repeats every 9.7 Å, with the crystal's lattice held. The interstitial is made by adding Sr²⁺, against a uniform background charge, so no polaron goes with it. The lattice is r²SCAN's, and HSE06's own could give another barrier. The potential has no notion of charge, so its own energies may be those of another charge.", "As the potential relaxes it, without DFT, the interstitial is at (0.00, 0.00, 0.00), with 2 F at 2.30 Å and 6 O at 2.71 Å.", "For comparison, r²SCAN by the DFT code puts the limiting saddle 1.46 eV above the same form of the interstitial, with the same correction for the cell's size, where HSE06 has 1.35. r²SCAN's forces were already small for the interstitial and the saddle, which it left as the potential had relaxed them.", "On the interstitial as the potential had relaxed it, HSE06 found forces of 0.17 eV/Å (rms), and took 1 step, which moved atoms by up to 0.04 Å. On the saddle as the potential had relaxed it, HSE06 found forces of 0.18 eV/Å (rms), and took 1 step, which moved atoms by up to 0.06 Å.", "Of 2 candidate hops, the potential has a finished band for each. With no correction for the cell's size, it has the limiting hop's top at 1.21 eV. The lowest hop that this calculation left to the potential is one of 3.65 Å along c, with its top at 1.80 eV.", "In the supercell the potential has 1.21 eV for the saddle that limits its own easiest path, and on the same structures, with no atom moved, a second potential, PET-OMat, has 1.23 eV."]}, "run_times": {"this_property": ["HSE06 single point, 6 runs: from 18 s (42 atoms, 2×2×2 k-mesh) to 52 s (85 atoms, 1 k-point, charged cell) on 16 vCPUs (AMD EPYC), summing to 4.4 min.", "r²SCAN single point, 3 runs: from 14 s (42 atoms, 2×2×2 k-mesh) to 27 s (85 atoms, 1 k-point, charged cell) on 4 vCPUs (AMD EPYC), summing to 67 s.", "The learned potential PET-MAD, relaxations and nudged elastic bands for an interstitial's hops, then single points of the smaller cell in PET-OMat (85 atoms, at least 2 paths, minima and saddles relaxed again with 253 atoms): 8.4 min on 16 vCPUs (Intel Xeon).", "The learned potential PET-MAD, finite-difference Hessian to precondition DFT's steps, 2 runs (85 atoms): 2.2 min each on 4 vCPUs (AMD EPYC).", "Together these used 3.8 vCPU-hours."]}}